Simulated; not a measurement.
{"formula": "SrRhO2", "space_group": "Cmcm", "property": "relaxed structure and formation energy", "method": {"name": "r²SCAN", "program": "dft", "known_error": "On oxides and halides in our tests, it missed measured formation enthalpies by 0.07 eV per atom and volumes by 1% on average. Its competing phases and elements may have used any of our builds. Put on one zero, their energies agreed within 0.13 meV per atom in nine of ten, but about one magnetic run in fifty ended in another state."}, "notes": ["A learned potential took the relaxation's first steps, and DFT finished it. No distortion of lower symmetry was looked for, except any that an order of spins or orbitals brings, so the crystal may be unstable against one.", "The hull is built from a list of measured and predicted phases of these elements, in the same method. Most of those were relaxed by a learned potential and then loosely by DFT, which in a few left the potential's cell as it was.", "In our tests the cohesive energies of 22 transition metals missed by 0.4 eV per atom on average, and a compound carries its elements' errors in proportion.", "The states at the Fermi level are averaged over about 0.1 eV.", "The formation energy is relative to fcc Sr (ferromagnetic in r²SCAN, unlike the real metal; the moments lower that metal by about 8 meV per Sr atom), fcc Rh and O₂ molecules.", "Our list of phases has no other structure of this formula, so none was compared.", "Without a U, r²SCAN can turn an insulating oxide or halide with moments into a metal.", "r²SCAN can give a metal moments that are too large, or that the real one lacks, and can choose the wrong order."], "caution": "Some of these results are doubtful; see the notes after them.", "values": {"formation_energy_eV_per_atom": -1.862, "energy_above_hull_meV_per_atom": 80, "cohesive_energy_eV_per_atom": 5.09, "band_gap_eV": 0.0, "states_at_fermi_level_per_eV_per_atom": 0.25, "unenhanced_sommerfeld_coefficient_mJ_per_K2_per_mol_of_atoms": 0.59, "density_g_per_cm3": 6.11, "volume_Å3_per_atom": 15.12, "magnetic_order": "ferromagnetic", "kind_of_order_is_decided_in_this_method": false, "net_moment_μB_per_formula_unit": 0.36, "dimensions_of_bonding": 3, "is_polar": false, "nearest_neighbours_Å": {"Rh–O": 2.02, "Sr–O": 2.55}, "neighbours": {"Sr": "8 O (2 at 2.55, 2 at 2.61 and 4 at 2.92 Å) [distorted SrO₈ cube]", "Rh": "4 O at 2.02 Å and 2 Rh at 2.49 Å [RhO₄ square, angles 83 to 97°]", "O": "2 Rh at 2.02 Å (76° apart) and 4 Sr (1 at 2.55, 1 at 2.61 and 2 at 2.92 Å)"}, "shortest_distances_of_other_pairs_Å": {"Sr–Rh": 3.28, "Sr–Sr": 3.62}, "lowest_mixture_of_other_formulas": [{"formula": "Sr6Rh5O15", "space_group": "R32", "share_of_atoms": 0.542, "formation_energy_eV_per_atom": -1.992, "structure_is_from": "the Materials Project"}, {"formula": "Sr4RhO6", "space_group": "R-3c", "share_of_atoms": 0.344, "formation_energy_eV_per_atom": -2.512, "structure_is_from": "the Materials Project"}, {"formula": "Rh", "share_of_atoms": 0.115}], "energy_above_that_mixture_meV_per_atom": 80}, "structure": {"cell": {"a": 5.582, "b": 8.685, "c": 4.989}, "sites": [["Sr", "4c", 0, 0.3492, 0.25], ["Rh", "4a", 0, 0, 0], ["O", "8g", 0.2391, 0.0984, 0.25]], "relaxed_in": "r²SCAN", "before_relaxation": {"source": "a calculated one from the Alexandria database", "space_group": "Cmcm", "cell": {"a": 5.615, "b": 8.782, "c": 5.102}, "sites": [["Sr", "4c", 0, 0.3484, 0.25], ["Rh", "4a", 0, 0, 0], ["O", "8g", 0.2384, 0.0982, 0.25]]}}, "notes_on_the_results": {"notes": ["In a separate calculation of its elastic constants at 0 K, a strain lowered the structure's energy, so it came out mechanically unstable. These values are for it undistorted.", "Through its 8 O, Sr shares faces with 2 Sr, edges with 6 Sr and 6 Rh, and corners with 4 Sr and 4 Rh. Through its 4 O, Rh shares edges with 6 Sr and 2 Rh, and corners with 4 Sr.", "The magnetic order is undecided, since the lowest states are too close to rank with confidence.", "Its electrons could fill whole bands, but these overlap the next by at least 1.43 eV."]}, "run_times": {"relaxation_and_ground_state": ["The learned potential PET-MAD, first guess at the structure, which DFT may not use (8 atoms): 9 s on 4 vCPUs (Intel Xeon).", "r²SCAN single point, 13 runs: from 8 s (8 atoms, 160 k-points, light settings) to 52 s (8 atoms, 160 k-points, spin-polarised, light settings) on 4 vCPUs, summing to 3.7 min.", "r²SCAN single point, 6 runs (spin-polarised): from 8 s (16 atoms, 108 k-points, light settings) to 19 s (32 atoms, 64 k-points, light settings) on 16 vCPUs (AMD EPYC), summing to 79 s.", "r²SCAN relaxation (8 atoms, 360 k-points, spin-polarised, 5 steps): 11 s on 16 vCPUs (AMD EPYC).", "r²SCAN single point with band energies (8 atoms, 672 k-points, bands at 295 k-points, spin-polarised): 20 s on 16 vCPUs (AMD EPYC).", "Together these used 45 vCPU-minutes."]}}